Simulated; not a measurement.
{"formula": "BiCrSe2", "space_group": "P2_1/m", "property": "electric field gradients and quadrupole couplings", "method": {"name": "r²SCAN+rVV10", "program": "dft", "known_error": "In our tests on 74 crystals, none a known magnet or with a U, 83 quadrupole couplings lay typically 10% from the measured ones, but small ones can be far off, and in four salts with nearly degenerate d orbitals Fe's Mössbauer splittings were mostly 1.6 to 3 times too large."}, "notes": ["The gradients are for atoms at rest. Vzz is the tensor's principal value of largest size. A coupling is the size of eQVzz/h, for the isotope's tabulated quadrupole moment Q (Stone, IAEA, INDC(NDS)-0833, 2021, and for Bi arXiv:2503.19488). A site's number counts its element's sites in the structure's order. The gradients are calculated with harder PAW data than usual, which can change the gradients at elements other than Bi by about a tenth.", "Spin–orbit coupling is left out, which can move the gradients at and beside Bi. In our tests it moved some heavy elements' by next to nothing, and Bi's in Bi₂Se₃ by over half.", "The gradients are those of the magnetic state, whose order, uneven filling of the orbitals or slight distortion can give a site a gradient or an asymmetry that the structure's symmetry forbids. Where it makes a site's atoms differ, the largest is given. An NQR line leaves out the hyperfine field of that order, which would split it.", "The remaining notes are on the crystal's structure and ground state.", "Without a U, r²SCAN+rVV10 can turn an insulating sulfide or selenide with moments into a metal, as r²SCAN did GaV₄S₈ in our tests, though most such metals had no gap in HSE06 either.", "r²SCAN+rVV10 can give a metal moments that are too large, or that the real one lacks, and can choose the wrong order."], "caution": "Some of these results are doubtful; see the notes after them.", "structure": {"cell": {"a": 6.226, "b": 3.633, "c": 8.827, "beta": 103.57}, "sites": [["Bi", "2e", 0.2477, 0.25, 0.0028], ["Cr", "2e", 0.7536, 0.25, 0.4983], ["Se", "2e", 0.1396, 0.25, 0.6652], ["Se", "2e", 0.3616, 0.25, 0.3417]], "relaxed_in": "r²SCAN+rVV10", "starting_structure": "a calculated one from the Alexandria database"}, "values": {"sites": {"Bi": {"Vzz_1e21_V_per_m2": 58.6, "asymmetry": 0.01, "Vzz_axis": "towards a neighbouring Se", "isotope": "209Bi", "quadrupole_coupling_size_MHz": 598, "highest_NQR_line_MHz": 99.6}, "Cr": {"Vzz_1e21_V_per_m2": 0.69, "asymmetry": 0.5, "isotope": "53Cr", "quadrupole_coupling_size_MHz": 2.51, "highest_NQR_line_MHz": 1.3}, "Se1": {"Vzz_1e21_V_per_m2": 10.9, "asymmetry": 0.03}, "Se2": {"Vzz_1e21_V_per_m2": 9.96, "asymmetry": 0.02}}}, "ground_state": {"method": "r²SCAN+rVV10", "program": "dft", "energy_above_hull_meV_per_atom": 17, "magnetic_order": "antiferromagnetic", "kind_of_order_is_decided_in_this_method": false}, "notes_on_the_results": {"notes": ["By Löwdin's projections, Bi's p orbital along the axis of Vzz holds 0.73 electrons, and the two across it 1.03 each on average. These counts move charge from anions to cations, so they compare only between sites with like neighbours, and to about 0.03 electron. In our tests such counts followed large changes of a gradient, but not always those of about 10%.", "At Cr, Se1 and Se2, a coarser mesh of k-points may change the gradient by up to a quarter, or by 0.04 × 10²¹ V/m² where it is small.", "The remaining notes are on the crystal's structure and ground state.", "The crystal's relaxation began in space group P3m1 with 4 atoms in the primitive cell, and didn't keep that symmetry.", "The magnetic order is undecided, since the lowest states are too close to rank with confidence.", "The pattern of the opposed spins is in doubt, since the order that was lowest in rougher runs seems to lack a change of structure by which the ground state gained.", "Spin–orbit coupling takes the ground state's density of states at the Fermi level from 0.15 to 0.19 per eV per atom."]}, "run_times": {"this_property": ["r²SCAN+rVV10 single point with electric field gradients, 2 runs (16 atoms, spin-polarised, 800 eV cutoff): 88 s (216 k-points) and 7.8 min (480 k-points) on 16 vCPUs.", "r²SCAN+rVV10 single point (16 atoms, 864 k-points, spin-polarised): 3.5 min on 16 vCPUs (Intel Xeon).", "Together these used 3.4 vCPU-hours."]}}